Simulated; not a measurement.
{"formula": "Ca4SnSe5", "space_group": "C2/m", "property": "electronic permittivity and Born charges", "method": {"name": "HSE06 perturbation theory, with the ions held, on the structure from r²SCAN+rVV10", "program": "dft", "known_error": "In our tests of HSE06 on 19 crystals without moments, the electronic permittivity was typically 2% from the measured one, and at worst 35% too low."}, "notes": ["The indices and the reflectance, at normal incidence, hold well below the gap and above the vibrations, and the polarisability is by Clausius and Mossotti's relation. A single permittivity is a mean over directions, and the single index and the reflectance follow from the mean electronic permittivity. The principal indices are listed lowest first, and the birefringence is their spread.", "Tensors have x along a and y in the plane of a and b, and a Born tensor is that of the atom at its site's listed position, with a row for each direction of the field. An element's sites are numbered in the structure's order.", "The structure's stability wasn't tested in HSE06.", "The values leave out spin–orbit coupling.", "The remaining notes are on the crystal's structure and ground state.", "The gap in r²SCAN+rVV10 is typically 20 to 30% too narrow, by our tests."], "values": {"electronic_permittivity": 6.26, "refractive_index": 2.5, "principal_refractive_indices": [2.481, 2.498, 2.529], "birefringence": 0.048, "reflectance_below_the_gap": 0.184, "electronic_polarisability_Å3_per_formula_unit": 39.8, "electronic_permittivity_tensor": [[6.18, 0, 0.04], [0, 6.4, 0], [0.04, 0, 6.21]], "born_charges_e": [{"site": "Ca1", "mean": 2.38, "tensor": [[2.66, 0, 0], [0, 2.31, 0], [0.03, 0, 2.16]]}, {"site": "Ca2", "mean": 2.37, "tensor": [[2.2, 0, -0.12], [0, 2.29, 0], [-0.09, 0, 2.61]]}, {"site": "Sn", "mean": 3.8, "tensor": [[3.42, 0, 0.27], [0, 4.29, 0], [0.21, 0, 3.68]]}, {"site": "Se1", "mean": -2.43, "tensor": [[-2.4, 0, 0.25], [0, -2.35, 0], [-0.13, 0, -2.55]]}, {"site": "Se2", "mean": -2.62, "tensor": [[-2.45, 0, -0.43], [0, -2.22, 0], [-0.34, 0, -3.18]]}, {"site": "Se3", "mean": -2.81, "tensor": [[-2.91, 0, 0.28], [0, -3.34, 0], [0.35, 0, -2.16]]}]}, "structure": {"cell": {"a": 13.953, "b": 4.191, "c": 10.306, "beta": 119.58}, "sites": [["Ca", "4i", 0.202, 0, 0.798], ["Ca", "4i", 0.4024, 0, 0.6022], ["Sn", "2a", 0, 0, 0], ["Se", "2c", 0, 0, 0.5], ["Se", "4i", 0.2011, 0, 0.3041], ["Se", "4i", 0.3966, 0, 0.1022]], "relaxed_in": "r²SCAN+rVV10", "starting_structure": "a calculated one from the Alexandria database"}, "ground_state": {"method": "r²SCAN+rVV10", "program": "dft", "energy_above_hull_meV_per_atom": 30, "magnetic_order": "none"}, "run_times": {"this_property": ["HSE06 single point (10 atoms, 24 k-points): 22 s on 16 vCPUs (Intel Xeon).", "HSE06 DFPT permittivity and Born charges with their ground state (10 atoms, 24 k-points, further k-points of its own for the field's response): 4.4 min on 16 vCPUs (Intel Xeon).", "Together these used 77 vCPU-minutes."]}}